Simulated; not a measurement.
{"formula": "CeEu4S5", "space_group": "I4/mmm", "property": "relaxed structure and formation energy", "method": {"name": "r²SCAN", "program": "dft", "known_error": "On compounds other than oxides and halides in our tests, it missed measured formation enthalpies by 0.06 eV per atom and volumes by 1.6% on average."}, "notes": ["A learned potential took the relaxation's first steps, and DFT finished it. No distortion of lower symmetry was looked for, except any that an order of spins or orbitals brings, so the crystal may be unstable against one.", "The hull is built from a list of measured and predicted phases of these elements, in the same method. Most of those were relaxed by a learned potential and then loosely by DFT, which in a few left the potential's cell as it was.", "The states at the Fermi level are averaged over about 0.1 eV.", "A label such as Eu1 counts that element's sites, in the structure's order.", "Our list of phases has no other structure of this formula, so none was compared.", "r²SCAN leaves the 4f electron of trivalent Ce at the Fermi level, which can make an insulator a metal. A partly filled 4f shell has several states in r²SCAN, and a calculation can end in one that is up to 0.1 eV per atom above the lowest. r²SCAN can make the volume of a compound of divalent Eu 5% too small.", "r²SCAN can give a metal moments that are too large, or that the real one lacks, and can choose the wrong order.", "The moment on Ce is the spin alone, without the orbital moment, which opposes the spin and is usually larger."], "caution": "Some of these results are doubtful; see the notes after them.", "structure": {"cell": {"a": 4.134, "c": 29.274}, "sites": [["Ce", "2a", 0, 0, 0], ["Eu", "4e", 0, 0, 0.2], ["Eu", "4e", 0, 0, 0.3998], ["S", "2b", 0, 0, 0.5], ["S", "4e", 0, 0, 0.0995], ["S", "4e", 0, 0, 0.3001]], "relaxed_in": "r²SCAN", "before_relaxation": {"source": "a calculated one, made by putting other elements into a structure from the Materials Project or the Crystallography Open Database and relaxing it with the learned potential PET-OMat", "space_group": "I4/mmm", "cell": {"a": 4.113, "c": 29.151}, "sites": [["Ce", "2a", 0, 0, 0], ["Eu", "4e", 0, 0, 0.1996], ["Eu", "4e", 0, 0, 0.4005], ["S", "2b", 0, 0, 0.5], ["S", "4e", 0, 0, 0.0992], ["S", "4e", 0, 0, 0.3001]]}}, "values": {"formation_energy_eV_per_atom": -2.43, "energy_above_hull_meV_per_atom": 4, "cohesive_energy_eV_per_atom": 5.18, "band_gap_eV": 0.0, "states_at_fermi_level_per_eV_per_atom": 0.31, "unenhanced_sommerfeld_coefficient_mJ_per_K2_per_mol_of_atoms": 0.74, "density_g_per_cm3": 6.03, "volume_Å3_per_atom": 25.02, "magnetic_order": "ferrimagnetic", "kind_of_order_is_decided_in_this_method": false, "net_moment_μB_per_formula_unit": 1.18, "dimensions_of_bonding": 3, "is_polar": false, "nearest_neighbours_Å": {"Ce–S": 2.91, "Eu–S": 2.92}, "neighbours": {"Ce": "6 S (2 at 2.91 and 4 at 2.92 Å) [CeS₆ octahedron]", "Eu1": "6 S (4 at 2.92, 1 at 2.93 and 1 at 2.94 Å) [EuS₆ octahedron]", "Eu2": "6 S (5 at 2.92 and 1 at 2.93 Å) [EuS₆ octahedron]", "S1": "4 Ce at 2.92 Å and 2 Eu at 2.93 Å", "S2": "1 Ce at 2.91 Å and 5 Eu (4 at 2.92 and 1 at 2.94 Å)", "S3": "6 Eu (5 at 2.92 and 1 at 2.93 Å)"}, "lowest_mixture_of_other_formulas": [{"formula": "EuS", "space_group": "Fm-3m", "share_of_atoms": 0.8, "formation_energy_eV_per_atom": -2.456, "structure_is_from": "the Materials Project"}, {"formula": "CeS", "space_group": "Fm-3m", "share_of_atoms": 0.2, "formation_energy_eV_per_atom": -2.349, "structure_is_from": "the Materials Project"}], "energy_above_that_mixture_meV_per_atom": 4}, "notes_on_the_results": {"notes": ["Through its 6 S, Ce shares edges with 4 Ce and 8 Eu, and corners with 4 Ce (Ce–S–Ce 180°) and 2 Eu. Through its 6 S, Eu1 shares edges with 12 Eu, and corners with 1 Ce and 5 Eu (Eu–S–Eu 180°). Through its 6 S, Eu2 shares edges with 4 Ce and 8 Eu, and corners with 6 Eu (Eu–S–Eu 179 to 180°).", "The formation energy is relative to fcc Ce, distorted bcc Eu (antiferromagnetic in r²SCAN) and orthorhombic S₈.", "The relaxed crystal is itself among the listed phases, one built by analogy with a form of Eu₄TbS₅.", "The magnetic order is undecided, since the lowest states are too close to rank with confidence.", "It has no gap, as the valence and conduction bands overlap, by at least 0.55 eV. r²SCAN puts europium's filled 4f states too high, which often closes a gap, and then makes its magnetic order unreliable. In that functional the crystal's electrons nearly fill whole bands, so the real one may well be a semiconductor."]}, "run_times": {"relaxation_and_ground_state": ["r²SCAN single point, 12 runs (10 atoms, spin-polarised): from 2.7 min to 14 min (both of those: 144 k-points, light settings) on 4 vCPUs (Intel Xeon), summing to 79 min.", "r²SCAN single point, 18 runs (spin-polarised): from 2.2 min (10 atoms, 400 k-points) to 26 min (20 atoms, 72 k-points, light settings) on 16 vCPUs (Intel Xeon), summing to 3.5 h.", "r²SCAN relaxation (10 atoms, 243 k-points, spin-polarised, 6 steps): 2.9 min on 16 vCPUs (Intel Xeon).", "r²SCAN single point with band energies, 2 runs (10 atoms, 400 k-points, bands at 106 k-points, spin-polarised): 11 to 14 min each on 16 vCPUs (Intel Xeon).", "Together these used 68 vCPU-hours."]}}